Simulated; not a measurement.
{"material": "C2/m Ta₂Te₃(20-1) on Fm-3m YH₂(110)", "family": "joints between two conductors", "design": {"substrate": "YH2", "film": "Ta2Te3", "fit": 1}, "method": "One abrupt interface between two stoichiometric slabs in vacuum, at 0 K, with the film strained to the substrate. Indices are on the axes of each space group's standard setting. Each crystal was relaxed beforehand in r²SCAN+rVV10 in VASP. The learned potential PET-MAD ranked its faces and endings, and with D3 chose the arrangement, and but for magnetic metals and some other magnets set the film's thinning and inner displacements and each slab's far face, which DFT holds as they are. r²SCAN+rVV10 in our DFT code (PAW, 480 eV, dipole correction) relaxed up to 6 Å on each side of the interface, and the same atoms of each slab alone, for up to three pairs of endings. The values are those of the pair with the highest work of separation less the cost of its two cuts, which is the potential's less what the bare slabs gain in DFT.", "check_against_measurements": {"summary": "The works were compared with published values for 30 pairs. The 6 pairs of solid elements, whose values rest on estimated surface energies, were 0.27 J/m² off (root mean square), but the 24 of a metal on a carbide, nitride or boride, mostly measured as liquid drops and then raised by 28% (the median by which the solid metals' calculated surface energies exceed their liquids' measured surface tensions), were 1.3 J/m² too high on average, and their differences hardly beat predicting none (1.15 against 1.26 J/m²). The work functions of 41 faces, nearly all of elements, were 0.31 eV off, and 0.11 eV too low on average. Works between other compounds, and the distance, are unchecked. About a fifth of the library was added after this comparison: most of its magnets, ordered alloys and semimetals, every crystal of over 24 atoms, and those with Pr, Nd or a noble gas.", "properties": {"work of separation": {"bar": "missed, with an error in a change of 1.18 J/m², against a bar of 0.45 and 1.44 for predicting no change", "least_change_taken_as_resolved": "1.45 J/m²"}, "contact potential": {"bar": "missed, with an error in a change of 0.41 eV, against a bar of 0.30 and 0.82 for predicting no change", "least_change_taken_as_resolved": "0.45 eV"}}}, "warnings": ["Nothing tests whether the two crystals would react, or whether this interface could be grown. Other faces, endings or oxygen contents can give very different values."], "substrate": {"formula": "YH2", "space_group": "Fm-3m", "lattice_lengths_A": [5.192, 5.192, 5.192], "face": "(110)", "cells_in_the_ending": 1, "outer_planes_before_relaxing": "YH₂, YH₂ at 1.8 Å", "bare_work_function_eV": 1.76}, "film": {"formula": "Ta2Te3", "space_group": "C2/m", "lattice_lengths_A": [14.65, 3.519, 12.299], "face": "(20-1)", "cells_in_the_ending": 1, "outer_planes_before_relaxing": "Te, Te₂ at 0.8 Å, Ta at 1.9 Å, Ta at 2.3 Å", "note": "The lattice lengths are the unstrained crystal's, and the bare levels the strained film's.", "bare_work_function_eV": 4.88}, "fit": "2 cells of Ta₂Te₃(20-1) on 4 of YH₂(110), with [010] along [1-10], in 76.2 Å² and 124 atoms; the film is strained by +4.3% and +1.1% in the plane and −2.4% along its normal", "values": {"work_of_separation_J_per_m2": 1.2, "shortest_distance_across_A": 2.97, "contact_potential_eV": 3.12}, "standard_errors": {}, "definitions": {"work_of_separation_J_per_m2": "The energy to part the interface into two relaxed slabs, with the film still strained.", "shortest_distance_across_A": "The shortest distance between an atom of the substrate and one of the film.", "contact_potential_eV": "The film's work function less the substrate's, on the bare faces that join."}, "search": ["the learned potential PET-MAD, with D3's dispersion, relaxed 32 placings, and has a work of separation of 1.68 J/m² for this one", "YH₂ ends, before relaxing and in one cell of its face, in YH₂, YH₂ at 1.8 Å", "Ta₂Te₃ ends, before relaxing and in one cell of its face, in Te, Te₂ at 0.8 Å, Ta at 1.9 Å, Ta at 2.3 Å"], "other_endings": [], "bonding": "shortest distance across 2.97 Å (Te–H, the film's atom first); contacts within 1.17 times their covalent radii and 0.7 Å of both atoms' shortest: Te–Y 13.1 per nm² at 2.99–3.43 Å", "structure": {"cell_A": [[3.671, 0.0, 0.0], [0.0, 20.766, 0.0], [0.0, 0.0, 38.4]], "symbols": "Y H H Y H H Y H H Y H H Y H H Y H H Y H H Y H H Y H H Y H H Y H H Y H H Y H H Y H H Y H H Y H H Y H H Y H H Y H H Y H H Y H H Y H H Y H H Y H H Y H H Y H H Y H H Y H H Te Te Te Ta Ta Ta Ta Te Te Te Te Te Te Ta Ta Ta Ta Te Te Te Te Te Te Ta Ta Ta Ta Te Te Te Te Te Te Ta Ta Ta Ta Te Te Te", "substrate_atoms": 84, "positions_from_the_learned_potential_A": [[0.01, 20.76, 7.03], [1.84, 1.23, 6.72], [1.85, 3.96, 6.72], [1.84, 2.6, 8.63], [0.0, 3.88, 8.69], [0.0, 1.32, 8.69], [0.0, 20.77, 10.53], [1.84, 1.32, 10.52], [1.84, 3.88, 10.51], [1.84, 2.6, 12.35], [0.0, 3.89, 12.35], [0.0, 1.3, 12.35], [3.67, 0.02, 14.17], [1.83, 1.31, 14.24], [1.83, 3.88, 14.26], [1.83, 2.55, 16.13], [3.66, 3.89, 16.13], [3.67, 1.24, 16.12], [3.66, 20.6, 17.97], [1.83, 0.97, 17.63], [1.83, 4.03, 17.73], [0.01, 5.19, 7.03], [1.84, 6.42, 6.72], [1.85, 9.15, 6.72], [1.84, 7.79, 8.63], [0.0, 9.07, 8.69], [0.0, 6.51, 8.69], [0.0, 5.19, 10.53], [1.84, 6.51, 10.52], [1.84, 9.07, 10.51], [1.84, 7.79, 12.35], [0.0, 9.09, 12.35], [0.0, 6.49, 12.35], [3.67, 5.18, 14.21], [1.83, 6.49, 14.24], [1.83, 9.1, 14.23], [1.83, 7.81, 16.1], [3.67, 9.16, 16.11], [3.67, 6.48, 16.11], [3.66, 5.18, 17.98], [1.83, 6.4, 17.72], [1.83, 9.16, 17.91], [0.01, 10.38, 7.03], [1.84, 11.62, 6.72], [1.85, 14.34, 6.72], [1.84, 12.98, 8.63], [0.0, 14.26, 8.69], [0.0, 11.7, 8.69], [0.0, 10.38, 10.53], [1.84, 11.7, 10.52], [1.84, 14.26, 10.51], [1.84, 12.98, 12.35], [0.0, 14.28, 12.35], [0.0, 11.68, 12.35], [3.67, 10.38, 14.17], [1.83, 11.67, 14.21], [1.83, 14.26, 14.18], [1.83, 12.98, 16.04], [3.67, 14.26, 15.95], [3.67, 11.77, 15.99], [3.66, 10.48, 17.92], [1.83, 11.02, 16.89], [1.83, 14.52, 17.52], [0.01, 15.57, 7.03], [1.84, 16.81, 6.72], [1.85, 19.54, 6.72], [1.84, 18.17, 8.63], [0.0, 19.45, 8.69], [0.0, 16.89, 8.69], [0.0, 15.57, 10.53], [1.84, 16.89, 10.52], [1.84, 19.45, 10.51], [1.84, 18.17, 12.35], [0.0, 19.47, 12.35], [0.0, 16.87, 12.35], [3.67, 15.56, 14.12], [1.83, 16.85, 14.13], [1.83, 19.51, 14.15], [1.83, 18.18, 15.94], [3.66, 19.49, 16.01], [3.67, 16.92, 15.91], [3.67, 15.62, 17.62], [1.83, 16.88, 17.74], [1.83, 19.51, 17.57], [1.83, 8.88, 31.68], [3.66, 5.56, 30.97], [3.67, 12.49, 30.91], [3.66, 9.86, 29.79], [1.82, 7.24, 29.45], [3.66, 14.67, 29.11], [1.83, 12.05, 28.82], [1.83, 9.44, 27.71], [3.65, 5.97, 27.59], [3.67, 12.99, 26.92], [3.66, 8.49, 24.52], [3.66, 15.41, 23.89], [1.83, 11.96, 23.7], [1.83, 9.38, 22.58], [3.66, 6.74, 22.41], [1.83, 14.14, 21.97], [3.66, 11.49, 21.61], [3.66, 8.83, 20.53], [1.83, 5.46, 20.61], [1.83, 12.47, 19.65], [3.66, 19.26, 31.68], [1.82, 15.95, 30.97], [1.83, 2.11, 30.91], [1.83, 20.25, 29.79], [3.65, 17.62, 29.45], [1.82, 4.29, 29.11], [3.67, 1.67, 28.82], [3.66, 19.82, 27.71], [1.82, 16.35, 27.59], [1.83, 2.61, 26.92], [1.83, 18.87, 24.52], [1.83, 5.06, 23.97], [3.67, 1.58, 23.78], [3.66, 19.8, 22.58], [1.82, 17.12, 22.38], [3.67, 3.79, 22.08], [1.83, 1.2, 21.67], [1.83, 19.28, 20.5], [3.66, 15.87, 20.58], [3.67, 2.28, 19.76]], "relaxed_positions_A": [[0.01, 20.76, 7.03], [1.84, 1.23, 6.72], [1.85, 3.96, 6.72], [1.84, 2.6, 8.63], [0.0, 3.88, 8.69], [0.0, 1.32, 8.69], [0.0, 20.77, 10.53], [1.84, 1.32, 10.52], [1.84, 3.88, 10.51], [1.84, 2.6, 12.35], [0.0, 3.89, 12.35], [0.0, 1.3, 12.35], [3.67, 0.03, 14.16], [1.83, 1.3, 14.23], [1.83, 3.88, 14.26], [1.83, 2.55, 16.09], [3.67, 3.88, 16.15], [3.67, 1.22, 16.12], [3.67, 20.57, 18.0], [1.83, 0.99, 17.65], [1.83, 4.01, 17.74], [0.01, 5.19, 7.03], [1.84, 6.42, 6.72], [1.85, 9.15, 6.72], [1.84, 7.79, 8.63], [0.0, 9.07, 8.69], [0.0, 6.51, 8.69], [0.0, 5.19, 10.53], [1.84, 6.51, 10.52], [1.84, 9.07, 10.51], [1.84, 7.79, 12.35], [0.0, 9.09, 12.35], [0.0, 6.49, 12.35], [3.67, 5.18, 14.21], [1.83, 6.47, 14.23], [1.83, 9.11, 14.23], [1.83, 7.77, 16.06], [3.67, 9.14, 16.11], [3.67, 6.47, 16.12], [3.67, 5.17, 18.02], [1.83, 6.41, 17.73], [1.83, 9.15, 17.87], [0.01, 10.38, 7.03], [1.84, 11.62, 6.72], [1.85, 14.34, 6.72], [1.84, 12.98, 8.63], [0.0, 14.26, 8.69], [0.0, 11.7, 8.69], [0.0, 10.38, 10.53], [1.84, 11.7, 10.52], [1.84, 14.26, 10.51], [1.84, 12.98, 12.35], [0.0, 14.28, 12.35], [0.0, 11.68, 12.35], [3.67, 10.38, 14.14], [1.83, 11.68, 14.2], [1.83, 14.26, 14.16], [1.83, 13.02, 16.02], [3.67, 14.27, 15.95], [3.67, 11.8, 16.05], [3.67, 10.48, 17.94], [1.83, 11.06, 16.94], [1.83, 14.49, 17.61], [0.01, 15.57, 7.03], [1.84, 16.81, 6.72], [1.85, 19.54, 6.72], [1.84, 18.17, 8.63], [0.0, 19.45, 8.69], [0.0, 16.89, 8.69], [0.0, 15.57, 10.53], [1.84, 16.89, 10.52], [1.84, 19.45, 10.51], [1.84, 18.17, 12.35], [0.0, 19.47, 12.35], [0.0, 16.87, 12.35], [3.67, 15.58, 14.14], [1.83, 16.86, 14.11], [1.83, 19.52, 14.15], [1.83, 18.18, 15.9], [3.67, 19.48, 16.01], [3.67, 16.95, 15.89], [3.67, 15.67, 17.6], [1.83, 16.92, 17.69], [1.83, 19.51, 17.55], [1.83, 8.83, 31.74], [3.66, 5.52, 31.02], [3.67, 12.45, 30.97], [3.66, 9.82, 29.85], [1.82, 7.19, 29.5], [3.66, 14.63, 29.17], [1.83, 12.0, 28.88], [1.83, 9.39, 27.77], [3.66, 5.92, 27.65], [3.67, 12.94, 26.98], [3.67, 8.44, 24.57], [3.66, 15.4, 23.93], [1.83, 11.97, 23.75], [1.83, 9.34, 22.64], [3.67, 6.7, 22.44], [1.83, 14.15, 22.01], [3.67, 11.44, 21.68], [3.67, 8.8, 20.58], [1.83, 5.44, 20.62], [1.83, 12.43, 19.75], [3.66, 19.21, 31.74], [1.82, 15.9, 31.02], [1.84, 2.06, 30.97], [1.83, 20.2, 29.85], [3.66, 17.57, 29.5], [1.83, 4.24, 29.17], [3.67, 1.62, 28.88], [3.67, 19.78, 27.77], [1.82, 16.3, 27.65], [1.83, 2.56, 26.98], [1.83, 18.82, 24.57], [1.83, 5.05, 24.0], [3.67, 1.6, 23.79], [3.66, 19.77, 22.65], [1.83, 17.07, 22.41], [3.67, 3.8, 22.1], [1.83, 1.16, 21.69], [1.83, 19.24, 20.55], [3.66, 15.84, 20.59], [3.67, 2.23, 19.8]], "largest_force_eV_per_A": 0.074}, "run_times": ["structure search with the learned potential PET-MAD and D3 (124 atoms): 217 s on 16 vCPUs (AMD EPYC).", "r²SCAN+rVV10 relaxation of a slab in our DFT code, 3 runs (40 to 124 atoms): 67 to 161 s each on 16 vCPUs (AMD EPYC, Intel Xeon).", "r²SCAN+rVV10 single point of a slab in our DFT code, 3 runs (40 to 124 atoms): 39 to 144 s each on 16 vCPUs (AMD EPYC, Intel Xeon)."]}